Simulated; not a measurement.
{"formula": "CdZn3Te4", "space_group": "P-43m", "property": "Seebeck coefficient against doping and temperature", "of": {"carriers": "electrons"}, "method": {"name": "Boltzmann equation at a constant relaxation time, on r²SCAN's bands with spin–orbit coupling and without rVV10", "program": "The DFT code and BoltzTraP2 26.3.1"}, "notes": ["BoltzTraP2 interpolated the bands from 75 k-points that symmetry leaves distinct, and misses further points near the edges by about 1 meV.", "Each mass is that of one parabolic band with as many electrons and the same conductivity or Seebeck coefficient.", "While one sign of carrier conducts, the coefficient depends on how the relaxation time changes with energy, and not on its length. The second set of values has scattering in proportion to the density of states, which in doped crystals missed measurements by more, nearly always falling short, and sometimes had the wrong sign.", "Doping only moves the Fermi level in the static crystal's bands, which is crude at 10²¹ per cm³. Phonon drag and polarons are left out, and whether the crystal can be so doped or so heated isn't calculated.", "The remaining notes are on the crystal's structure and ground state.", "The gap in r²SCAN+rVV10 is typically 20 to 30% too narrow, by our tests.", "With spin–orbit coupling a gap in r²SCAN+rVV10 is usually too narrow, so it needn't be nearer the real one than the gap without."], "caution": "Some of these results are doubtful; see the notes after them.", "structure": {"cell": {"a": 6.192}, "sites": [["Cd", "1a", 0, 0, 0], ["Zn", "3c", 0, 0.5, 0.5], ["Te", "4e", 0.2598, 0.2598, 0.2598]], "relaxed_in": "r²SCAN+rVV10", "starting_structure": "an ordered model of a disordered alloy, made by putting other elements into a structure from the Materials Project or the Crystallography Open Database and relaxing it with the learned potential PET-OMat"}, "values": {"net_doping_per_cm3": [1e+18, 1e+19, 1e+20, 1e+21], "seebeck_coefficient_microvolt_per_K": {"300 K": [-218, -74, -26, null], "600 K": [-308, -136, -65, null], "900 K": [-372, -192, -110, null]}, "seebeck_coefficient_with_scattering_by_density_of_states_microvolt_per_K": {"300 K": [-167, -38, 17, null], "600 K": [-249, -81, 19, null], "900 K": [-300, -119, 9, null]}, "conductivity_over_relaxation_time_1e18_per_ohm_m_s": {"300 K": [0.23, 2.0, 12, null], "600 K": [0.21, 1.9, 12, null], "900 K": [0.19, 1.7, 11, null]}, "undoped_seebeck_coefficient_microvolt_per_K": {"900 K": -447}, "undoped_seebeck_coefficient_with_scattering_by_density_of_states_microvolt_per_K": {"900 K": -738}, "undoped_conductivity_over_relaxation_time_1e18_per_ohm_m_s": {"900 K": 0.0011}, "undoped_carriers_of_each_sign_per_cm3": {"900 K": 4600000000000000.0}, "fermi_level_above_the_conduction_band_bottom_eV": {"300 K": [0.01, 0.13, 0.48, null], "600 K": [-0.05, 0.11, 0.45, null], "900 K": [-0.14, 0.07, 0.41, null]}, "conductivity_mass_in_electron_masses": {"300 K": [0.12, 0.14, 0.23, null], "600 K": [0.13, 0.15, 0.24, null], "900 K": [0.15, 0.16, 0.25, null]}, "seebeck_mass_in_electron_masses": {"300 K": [0.11, 0.12, 0.19, null], "600 K": [0.12, 0.12, 0.24, null], "900 K": [0.13, 0.14, 0.29, null]}, "highest_power_factor_over_relaxation_time_1e10_W_per_m_K2_s": {"300 K": 1.3, "600 K": 7.5, "900 K": 23}, "doping_at_that_power_factor_per_cm3": {"300 K": 3e+18, "600 K": 1e+20, "900 K": 2e+20}, "seebeck_coefficient_at_that_power_factor_microvolt_per_K": {"300 K": -135, "600 K": -71, "900 K": -115}, "with_a_coefficient_of_at_least_100_microvolt_per_K": {"highest_power_factor_over_relaxation_time_1e10_W_per_m_K2_s": {"600 K": 3.5}, "doping_at_that_power_factor_per_cm3": {"600 K": 1e+19}, "seebeck_coefficient_at_that_power_factor_microvolt_per_K": {"600 K": -134}}, "gap_of_these_bands_eV": 1.34}, "ground_state": {"method": "r²SCAN+rVV10", "program": "dft", "energy_above_hull_meV_per_atom": 11, "magnetic_order": "none"}, "notes_on_the_results": {"notes": ["The bands have a gap of 1.34 eV, against a gap of 1.60 eV without spin–orbit coupling.", "Within 0.3 eV of their bottom, the conduction bands have minima at Γ (one valley).", "The undoped values hang on the gap, and the coefficient above all on the assumption that electrons and holes have the same relaxation time. At 900 K they hold only for a perfect crystal, since a real one's defects can outnumber so few carriers. At 300 and 600 K the gap is too wide for the sums to give them.", "A null Seebeck coefficient at one doping is where the Fermi level would lie over 0.5 eV beyond the gap, which wasn't calculated.", "The highest power factor is sought among the dopings of 10¹⁷ to 10²¹ per cm³ that give the coefficient the carriers' own sign, and leave the Fermi level within 0.5 eV of the gap. At 600 and 900 K it is still rising at one of those limits. At 600 K its coefficient is under 100 μV/K in size, so the carriers' own conduction of heat would leave a poor thermoelectric."], "on_the_method": {"known_error": "In our only tests with gaps over 1 eV in r²SCAN, on three oxides and TiCoSb, whose gaps reach 2.2 eV, it fell short of all 14 measured coefficients, typically by a third."}}, "run_times": {"this_property": ["r²SCAN single point, 2 runs (8 atoms): 6 s (54 k-points) and 10 s (256 k-points) on 4 vCPUs (AMD EPYC).", "r²SCAN single point with band energies, 2 runs (8 atoms, 54 k-points): 9 s (bands at 8 k-points) and 10 s (bands at 19 k-points) on 4 vCPUs (AMD EPYC).", "r²SCAN+SOC single point with band energies, 3 runs (8 atoms, 54 k-points): from 15 s (bands at 19 k-points) to 18 s (bands at 54 k-points) on 16 vCPUs (AMD EPYC), summing to 50 s.", "r²SCAN+SOC single point with band energies (8 atoms, 54 k-points, bands at 8 k-points): 19 s on 4 vCPUs (AMD EPYC).", "BoltzTraP2, band interpolation and Boltzmann transport (8 atoms, 18 bands, 75 irreducible k-points): 11 s on 4 vCPUs (AMD EPYC).", "BoltzTraP2, band interpolation and search for valleys (8 atoms, 18 bands, 75 irreducible k-points): 7 s on 4 vCPUs (AMD EPYC).", "Together these used 18 vCPU-minutes."]}}